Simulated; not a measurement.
{"formula": "CsPbYI6", "space_group": "P312", "property": "spin–orbit splittings at the band edges", "method": {"name": "r²SCAN with spin–orbit coupling", "program": "dft", "known_error": "In our tests on 11 semiconductors with no atom heavier than tellurium, r²SCAN's split-off energies were typically 5% under the measured ones (in Carrier and Wei, arXiv:cond-mat/0403409), while its gaps are usually too narrow, and its spin splittings have had only one test against measurement (Sakano et al., arXiv:1205.3005)."}, "notes": ["The bands, and so the gap, were made self-consistent with spin–orbit coupling, with no atom moved.", "Coordinates of k are in the reciprocal axes of the conventional cell.", "The remaining notes are on the crystal's structure and ground state.", "The gap of a halide in r²SCAN+rVV10 is typically 25 to 35% too narrow, by our tests.", "With spin–orbit coupling a gap in r²SCAN+rVV10 is usually too narrow, so it needn't be nearer the real one than the gap without."], "values": {"r²SCAN_gap_without_the_coupling_eV": 3.52, "r²SCAN_gap_with_the_coupling_eV": 2.71, "valence_top_at": "near k = (0.33, 0.33, 0.38)", "conduction_bottom_at": "near k = (0.33, 0.33, 0.25)", "valence_spin_splitting_meV": 110, "conduction_spin_splitting_meV": 350}, "structure": {"cell": {"a": 8.143, "c": 7.832}, "sites": [["Cs", "1a", 0, 0, 0], ["Pb", "1d", "1/3", "2/3", 0.5], ["Y", "1f", "2/3", "1/3", 0.5], ["I", "6l", 0.39, 0.0168, 0.732]], "relaxed_in": "r²SCAN+rVV10", "starting_structure": "a calculated one from the Alexandria database"}, "ground_state": {"method": "r²SCAN+rVV10", "program": "dft", "energy_above_hull_meV_per_atom": 45, "magnetic_order": "none"}, "notes_on_the_results": {"notes": ["Without the coupling, neither edge is a threefold level that lies clear of the other bands, so no split-off energy is given.", "Spins at the valence edge: the band's two branches lie 113 meV apart, with their spins along [0 0 1]. The edge is a valley away from the k-points at which time reversal makes them meet, so it has no linear coefficient. Of such points the band comes nearest to the edge at L, 131 meV lower, near which its branches part by 2αk, with α of 0.60 eV Å roughly along [0 3 1], 0.36 along [2 1 0], and 0.14 at right angles to both.", "Spins at the conduction edge: the band's two branches lie 354 meV apart, with their spins along [0 0 1]. The edge is a valley away from the k-points at which time reversal makes them meet, so it has no linear coefficient. Of such points the band comes nearest to the edge at A, 137 meV higher, near which its branches part by 2αk, with α of 0.33 eV Å across [0 0 1] and 0.25 along it."]}, "run_times": {"this_property": ["r²SCAN single point, 2 runs (9 atoms): 13 s (3×3×3 k-mesh) and 37 s (96 k-points) on 4 vCPUs (Intel Xeon).", "r²SCAN single point with band energies, 2 runs (9 atoms, 3×3×3 k-mesh): 41 s (bands at 40 k-points) and 47 s (bands at 36 k-points) on 4 vCPUs (Intel Xeon).", "r²SCAN single point with band energies (9 atoms, 3×3×3 k-mesh, bands at 75 k-points): 40 s on 16 vCPUs (Intel Xeon).", "r²SCAN+SOC single point with band energies (9 atoms, 3×3×3 k-mesh, with a search for the band edges over many further k-points): 43 s on 16 vCPUs (AMD EPYC).", "Together these used 31 vCPU-minutes."]}}